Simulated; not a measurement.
{"material": "Pt₂Ga₃ on 6H-SiC(0001)", "family": "contacts to silicon carbide", "design": {"semiconductor": "6H-SiC", "face": "(0001)", "contact": "Pt2Ga3"}, "name": "Pt₂Ga₃ on 6H-SiC(0001)", "semiconductor": "6H-SiC", "semiconductor_face": "(0001)", "contact": "Pt2Ga3", "contact_structure": "relaxed from COD 7221119", "contact_space_group": "P-3m1", "spin": "none, so any magnetic order is left out", "terminating_element": null, "segregated_element": null, "method": "Periodic cells of alternating semiconductor and contact, each with two interfaces and its own orientation of the contact, which takes the strain. The learned potential PET-MAD chose each cell's endings and arrangement. Our DFT code then relaxed all but the semiconductor's middle in r²SCAN (PAW, 480 eV). A barrier joins r²SCAN's Fermi level to the bulk's HSE06 band edges through the electrostatic potential in that middle, with spin–orbit coupling in the valence edge. It is the named face's, and the interface energy is the mean of that face's and the opposite one's. The interface energy is against the bulk semiconductor and the strained contact, whose strain energy is the learned potential's, at the chemical potentials given, which are in the middle of any range that is left free, and against the pure element for any added atoms. That with no reservoir has each cell at the potentials that favour it least, of those that the two crystals allow. A relaxation has settled once its forces are under 0.12 eV/Å and the next step promises under 0.03 eV, or once they are under 0.35 eV/Å and two steps have gained under 0.03 eV.", "check_against_measurements": {"summary": "This method failed its comparison with measurements on such contacts. Against 8 published barriers of cleanly laid or reacted contacts on bare 6H-SiC, it was 0.39 eV off (root mean square), and 0.18 eV too high on average. Seven more, on oxygen-covered 3C-SiC, were 0.71 eV too low. Over all 15, the difference between two contacts was 0.51 eV off, which is worse than the 0.41 eV of predicting none, and had the right sign in only 12 of 23 pairs that differ by 0.2 eV or more. Most compounds, and interface energies, are unchecked. The calculated gaps are 0.11 to 0.14 eV under the measured ones in Hara's thesis (Kyoto University). So these values are this method's, and aren't known to be a real contact's.", "properties": {}}, "notes": ["on this polar face the barrier is rough, as the potential's slope in the semiconductor's middle is followed in a straight line to the face", "every interface is clean and at 0 K; the search lets the outer 3 to 4 Å of each crystal mix, which for a reactive metal can take up most or all of the contact, as that may be only 11 Å thick", "the search is short and can miss the lowest arrangement, and the barriers have no image lowering or band bending", "the k-mesh is shifted to leave out the zone's centre, so states at a band's very edge aren't sampled; a negative barrier means that the Fermi level lies in the band, and its size is rough", "VASP supplied the band edges' small steps from the k-mesh to the true extrema, and the spin–orbit shift", "the search could add or remove outer atoms, so the element that meets the contact needn't be the one that usually ends this face"], "electron_barrier_eV": 1.43, "hole_barrier_eV": 1.48, "hse06_band_gap_eV": 2.91, "interface_energy_J_per_m2": 1.41, "interface_energy_with_no_reservoir_J_per_m2": 2.39, "values_are": "means over the cells", "cells_without_a_result": 0, "barrier_standard_error_eV": 0.19, "barrier_standard_error_is": "from the 0.27 eV by which such a contact's cells usually scatter", "chemical_potentials_against_the_elements_eV": {"Si": -0.36, "C": -0.36, "Pt": -0.8, "Ga": -0.54}, "cells": [{"contact_face": "(0001)", "contact_strains_percent": [-4.2, -4.2], "area_angstrom2": 57.4, "formula": "C62Ga28Pt25Si70", "electron_barrier_eV": 1.4, "hole_barrier_eV": 1.51, "interface_energy_J_per_m2": 1.27, "rough_electron_barrier_at_the_opposite_face_eV": 1.21, "k_mesh": [4, 4, 1], "largest_force_eV_per_angstrom": 0.077, "relaxation_settled": true, "thickest_mixed_layer_angstrom": 0.0, "contact_atoms": 53, "contact_atoms_over_3.6_angstrom_from_the_semiconductors": 36, "structure_from_the_learned_potential": {"lattice_angstrom": [[-1.538, 7.993, 0.0], [-6.153, -5.329, 0.0], [1.28, -1.808, 39.918]], "species": ["Ga", "Ga", "Ga", "Ga", "Pt", "Pt", "Pt", "Pt", "Ga", "Ga", "Ga", "Ga", "Pt", "Pt", "Pt", "Pt", "Pt", "Si", "Si", "Si", "Si", "Si", "Si", "Si", "C", "C", "C", "C", "C", "C", "C", "Si", "Si", "Si", "Si", "Si", "Si", "Si", "C", "C", "C", "C", "C", "C", "C", "Si", "Si", "Si", "Si", "Si", "Si", "Si", "C", "C", "C", "C", "C", "C", "C", "Si", "Si", "Si", "Si", "Si", "Si", "Si", "C", "C", "C", "C", "C", "C", "C", "Si", "Si", "Si", "Si", "Si", "Si", "Si", "C", "C", "C", "C", "C", "C", "C", "Si", "Si", "Si", "Si", "Si", "Si", "Si", "C", "C", "C", "C", "C", "C", "C", "Si", "Si", "Si", "Si", "Si", "Si", "Si", "C", "C", "C", "C", "C", "C", "C", "Si", "Si", "Si", "Si", "Si", "Si", "Si", "C", "C", "C", "C", "C", "C", "C", "Si", "Si", "Si", "Si", "Si", "Si", "Si", "C", "C", "C", "C", "C", "C", "Si", "Si", "Si", "Si", "Si", "Si", "Si", "Pt", "Pt", "Pt", "Pt", "Ga", "Ga", "Ga", "Ga", "Pt", "Pt", "Pt", "Pt", "Ga", "Ga", "Ga", "Ga", "Ga", "Ga", "Ga", "Ga", "Pt", "Pt", "Pt", "Pt", "Ga", "Ga", "Ga", "Ga", "Pt", "Pt", "Pt", "Pt", "Ga", "Ga", "Ga", "Ga"], "cartesian_positions_angstrom": [[-1.597, 6.47, -17.402], [-4.733, 3.827, -17.406], [-0.766, 2.522, -17.367], [-3.883, -0.24, -17.351], [-3.123, 2.062, -16.519], [-5.468, -4.638, -16.328], [-2.342, -2.035, -16.301], [-6.197, -0.584, -16.29], [-1.769, 0.275, -15.342], [-4.688, -2.394, -15.295], [-2.332, 4.134, -15.261], [-5.3, 1.695, -15.252], [-1.572, 6.543, -14.548], [-3.089, 1.949, -13.734], [-4.351, 4.713, -13.606], [-6.195, -4.024, -13.548], [-5.256, -0.438, -13.512], [-1.33, 5.732, -12.386], [-3.204, -1.377, -12.336], [-6.417, -2.003, -12.254], [-1.798, 0.574, -12.239], [-5.905, 3.424, -12.249], [-2.75, 3.721, -12.187], [-4.772, 1.343, -12.154], [-1.498, 6.187, -10.466], [-3.112, -1.753, -10.434], [-1.562, 0.868, -10.384], [-6.161, -1.82, -10.38], [-6.145, 3.569, -10.372], [-3.064, 3.564, -10.348], [-4.608, 0.927, -10.34], [-1.539, -0.92, -9.807], [-4.632, -0.882, -9.779], [-4.618, 4.469, -9.775], [-6.161, -3.579, -9.763], [-6.161, 1.792, -9.746], [-3.069, 1.785, -9.721], [-1.518, 4.434, -9.725], [-1.532, -0.904, -7.904], [-4.622, -0.886, -7.886], [-4.615, 4.451, -7.882], [-6.16, -3.563, -7.875], [-6.164, 1.778, -7.867], [-1.53, 4.444, -7.855], [-3.073, 1.78, -7.852], [-3.074, -0.008, -7.248], [-4.62, -2.665, -7.243], [-4.619, 2.671, -7.236], [-0.009, -0.005, -7.235], [-3.077, 5.327, -7.234], [-6.149, 0.004, -7.226], [-1.534, 2.663, -7.223], [-4.618, -2.665, -5.35], [-6.152, 0.001, -5.34], [-3.076, -0.004, -5.353], [-4.618, 2.667, -5.346], [-0.005, -0.002, -5.345], [-1.538, 2.665, -5.338], [-3.078, 5.329, -5.345], [-6.153, -3.554, -4.716], [-1.538, 4.442, -4.715], [-4.614, -0.89, -4.718], [-6.155, 1.778, -4.716], [-1.54, -0.889, -4.716], [-3.078, 1.775, -4.72], [-4.617, 4.442, -4.718], [-6.153, -3.553, -2.831], [-1.538, 4.441, -2.831], [-4.615, -0.888, -2.831], [-6.153, 1.776, -2.831], [-1.538, -0.888, -2.831], [-3.077, 1.776, -2.831], [-4.615, 4.441, -2.831], [-1.538, 0.888, -2.204], [-3.077, 3.553, -2.204], [-6.153, -1.776, -2.204], [-1.538, 6.217, -2.204], [-3.077, -1.776, -2.204], [-4.615, 0.888, -2.204], [-6.153, 3.553, -2.204], [-1.538, 0.888, -0.317], [-3.077, 3.553, -0.317], [-6.153, -1.776, -0.317], [-1.538, 6.217, -0.317], [-3.077, -1.776, -0.317], [-4.615, 0.888, -0.317], [-6.153, 3.553, -0.317], [-4.615, -2.664, 0.314], [-6.153, 0.0, 0.314], [-3.077, 0.0, 0.314], [-4.615, 2.664, 0.314], [0.0, 0.0, 0.314], [-1.538, 2.664, 0.314], [-3.077, 5.329, 0.314], [-4.615, -2.664, 2.206], [-6.153, 0.0, 2.206], [-3.077, 0.0, 2.206], [-4.615, 2.664, 2.206], [0.0, 0.0, 2.206], [-1.538, 2.664, 2.206], [-3.077, 5.329, 2.206], [-1.538, 0.888, 2.831], [-3.077, 3.553, 2.831], [-6.153, -1.776, 2.831], [-1.538, 6.217, 2.831], [-3.077, -1.776, 2.831], [-4.615, 0.888, 2.831], [-6.153, 3.553, 2.831], [-1.535, 0.89, 4.727], [-3.085, 3.558, 4.726], [-6.162, -1.782, 4.712], [-1.527, 6.214, 4.724], [-3.074, -1.779, 4.72], [-4.614, 0.898, 4.707], [-6.153, 3.552, 4.73], [-6.147, -3.553, 5.36], [-1.544, 4.435, 5.352], [-4.624, -0.884, 5.301], [-6.144, 1.777, 5.362], [-1.526, -0.893, 5.342], [-3.079, 1.783, 5.346], [-4.625, 4.441, 5.37], [-4.637, -0.855, 7.148], [-1.516, -0.894, 7.226], [-3.078, 1.782, 7.236], [-1.556, 4.421, 7.246], [-6.136, 1.775, 7.269], [-6.135, -3.552, 7.268], [-4.637, 4.445, 7.292], [-3.084, -0.016, 7.776], [-6.174, -0.015, 7.856], [-4.626, -2.585, 7.884], [-1.529, 2.634, 7.878], [-3.09, 5.323, 7.879], [-7.665, 2.659, 7.894], [-4.601, 2.661, 7.937], [-3.138, -0.166, 9.627], [-1.54, 2.542, 9.76], [-3.087, 5.291, 9.765], [-6.155, -0.154, 9.763], [-7.637, 2.556, 9.785], [-4.551, 2.571, 9.872], [-4.64, -1.307, 9.992], [-1.575, -0.909, 10.351], [-3.036, 1.544, 10.409], [-1.577, 4.326, 10.425], [-6.082, 1.626, 10.494], [-6.439, -3.839, 10.719], [-4.269, 4.227, 10.794], [-4.674, -2.76, 11.863], [-1.936, 0.46, 12.373], [-2.549, 4.18, 12.605], [-5.759, 1.514, 12.81], [-4.292, -0.446, 12.974], [-1.998, 6.543, 13.113], [-0.81, 2.557, 13.265], [-4.888, 3.742, 13.491], [-2.712, -1.927, 14.309], [-3.318, 1.923, 14.395], [-5.698, -4.601, 14.406], [-6.563, -0.594, 14.468], [-2.692, 4.207, 15.401], [-4.983, -2.352, 15.419], [-1.82, 0.198, 15.426], [-5.631, 1.56, 15.47], [-2.652, -1.974, 16.88], [-5.68, -4.64, 16.927], [-3.345, 1.974, 16.927], [-6.495, -0.628, 16.959], [-2.65, 4.242, 17.942], [-5.681, 1.573, 17.991], [-1.826, 0.198, 18.0], [-4.945, -2.409, 17.983], [-4.943, 3.813, 18.943], [-1.839, 6.436, 19.012], [-4.146, -0.22, 19.005], [-1.104, 2.459, 18.968], [-2.61, -2.012, 19.988], [-5.683, -4.63, 19.96], [-3.425, 2.037, 19.925], [-6.463, -0.665, 19.966], [-2.617, 4.205, 21.054], [-5.72, 1.572, 21.035], [-1.858, 0.252, 20.948], [-4.911, -2.428, 21.062]]}, "structure_relaxed_in_r2scan": {"lattice_angstrom": [[-1.538, 7.993, 0.0], [-6.153, -5.329, 0.0], [1.239, -1.834, 39.951]], "species": ["Ga", "Ga", "Ga", "Ga", "Pt", "Pt", "Pt", "Pt", "Ga", "Ga", "Ga", "Ga", "Pt", "Pt", "Pt", "Pt", "Pt", "Si", "Si", "Si", "Si", "Si", "Si", "Si", "C", "C", "C", "C", "C", "C", "C", "Si", "Si", "Si", "Si", "Si", "Si", "Si", "C", "C", "C", "C", "C", "C", "C", "Si", "Si", "Si", "Si", "Si", "Si", "Si", "C", "C", "C", "C", "C", "C", "C", "Si", "Si", "Si", "Si", "Si", "Si", "Si", "C", "C", "C", "C", "C", "C", "C", "Si", "Si", "Si", "Si", "Si", "Si", "Si", "C", "C", "C", "C", "C", "C", "C", "Si", "Si", "Si", "Si", "Si", "Si", "Si", "C", "C", "C", "C", "C", "C", "C", "Si", "Si", "Si", "Si", "Si", "Si", "Si", "C", "C", "C", "C", "C", "C", "C", "Si", "Si", "Si", "Si", "Si", "Si", "Si", "C", "C", "C", "C", "C", "C", "C", "Si", "Si", "Si", "Si", "Si", "Si", "Si", "C", "C", "C", "C", "C", "C", "Si", "Si", "Si", "Si", "Si", "Si", "Si", "Pt", "Pt", "Pt", "Pt", "Ga", "Ga", "Ga", "Ga", "Pt", "Pt", "Pt", "Pt", "Ga", "Ga", "Ga", "Ga", "Ga", "Ga", "Ga", "Ga", "Pt", "Pt", "Pt", "Pt", "Ga", "Ga", "Ga", "Ga", "Pt", "Pt", "Pt", "Pt", "Ga", "Ga", "Ga", "Ga"], "cartesian_positions_angstrom": [[-1.56, 6.461, -17.394], [-4.681, 3.819, -17.416], [-0.739, 2.497, -17.371], [-3.869, -0.251, -17.355], [-3.091, 2.052, -16.542], [-5.419, -4.633, -16.338], [-2.323, -2.031, -16.32], [-6.17, -0.614, -16.298], [-1.717, 0.289, -15.341], [-4.651, -2.396, -15.237], [-2.365, 4.132, -15.271], [-5.253, 1.646, -15.29], [-1.528, 6.509, -14.586], [-3.064, 1.986, -13.733], [-4.348, 4.725, -13.563], [-6.191, -4.053, -13.531], [-5.311, -0.444, -13.508], [-1.362, 5.78, -12.378], [-3.215, -1.374, -12.322], [-6.417, -2.021, -12.258], [-1.816, 0.568, -12.244], [-5.909, 3.415, -12.242], [-2.759, 3.732, -12.172], [-4.754, 1.33, -12.173], [-1.514, 6.193, -10.457], [-3.13, -1.745, -10.42], [-1.57, 0.874, -10.385], [-6.179, -1.819, -10.38], [-6.143, 3.568, -10.367], [-3.072, 3.569, -10.334], [-4.615, 0.928, -10.343], [-1.555, -0.91, -9.801], [-4.643, -0.879, -9.779], [-4.628, 4.473, -9.771], [-6.165, -3.576, -9.768], [-6.161, 1.793, -9.748], [-3.077, 1.787, -9.726], [-1.53, 4.435, -9.721], [-1.536, -0.902, -7.895], [-4.63, -0.883, -7.881], [-4.617, 4.453, -7.875], [-6.162, -3.562, -7.873], [-6.168, 1.78, -7.863], [-1.533, 4.446, -7.849], [-3.077, 1.78, -7.851], [-3.08, -0.006, -7.251], [-4.623, -2.663, -7.246], [-4.622, 2.673, -7.24], [-0.01, -0.003, -7.238], [-3.08, 5.33, -7.235], [-6.153, 0.006, -7.227], [-1.537, 2.662, -7.229], [-4.619, -2.664, -5.348], [-6.152, 0.002, -5.338], [-3.076, -0.004, -5.352], [-4.619, 2.667, -5.346], [-0.006, -0.001, -5.344], [-1.538, 2.666, -5.34], [-3.078, 5.33, -5.343], [-6.155, -3.553, -4.718], [-1.539, 4.442, -4.717], [-4.615, -0.889, -4.719], [-6.156, 1.778, -4.718], [-1.541, -0.888, -4.718], [-3.079, 1.775, -4.722], [-4.618, 4.442, -4.72], [-6.153, -3.553, -2.831], [-1.538, 4.441, -2.831], [-4.615, -0.888, -2.831], [-6.153, 1.776, -2.831], [-1.538, -0.888, -2.831], [-3.077, 1.776, -2.831], [-4.615, 4.441, -2.831], [-1.538, 0.888, -2.204], [-3.077, 3.553, -2.204], [-6.153, -1.776, -2.204], [-1.538, 6.217, -2.204], [-3.077, -1.776, -2.204], [-4.615, 0.888, -2.204], [-6.153, 3.553, -2.204], [-1.538, 0.888, -0.317], [-3.077, 3.553, -0.317], [-6.153, -1.776, -0.317], [-1.538, 6.217, -0.317], [-3.077, -1.776, -0.317], [-4.615, 0.888, -0.317], [-6.153, 3.553, -0.317], [-4.615, -2.664, 0.314], [-6.153, 0.0, 0.314], [-3.077, 0.0, 0.314], [-4.615, 2.664, 0.314], [0.0, 0.0, 0.314], [-1.538, 2.664, 0.314], [-3.077, 5.329, 0.314], [-4.615, -2.664, 2.206], [-6.153, 0.0, 2.206], [-3.077, 0.0, 2.206], [-4.615, 2.664, 2.206], [0.0, 0.0, 2.206], [-1.538, 2.664, 2.206], [-3.077, 5.329, 2.206], [-1.538, 0.888, 2.831], [-3.077, 3.553, 2.831], [-6.153, -1.776, 2.831], [-1.538, 6.217, 2.831], [-3.077, -1.776, 2.831], [-4.615, 0.888, 2.831], [-6.153, 3.553, 2.831], [-1.536, 0.891, 4.723], [-3.085, 3.557, 4.723], [-6.162, -1.782, 4.71], [-1.529, 6.214, 4.722], [-3.075, -1.778, 4.719], [-4.614, 0.899, 4.702], [-6.153, 3.551, 4.726], [-6.146, -3.553, 5.358], [-1.544, 4.435, 5.351], [-4.626, -0.879, 5.301], [-6.144, 1.776, 5.36], [-1.526, -0.89, 5.341], [-3.079, 1.782, 5.344], [-4.625, 4.44, 5.368], [-4.64, -0.853, 7.14], [-1.516, -0.891, 7.221], [-3.076, 1.78, 7.231], [-1.556, 4.421, 7.243], [-6.135, 1.772, 7.266], [-6.137, -3.552, 7.258], [-4.635, 4.442, 7.281], [-3.088, -0.019, 7.771], [-6.177, -0.017, 7.86], [-4.626, -2.58, 7.877], [-1.526, 2.631, 7.878], [-3.094, 5.325, 7.871], [-7.661, 2.663, 7.893], [-4.596, 2.66, 7.93], [-3.142, -0.182, 9.619], [-1.537, 2.536, 9.754], [-3.099, 5.286, 9.76], [-6.163, -0.164, 9.777], [-7.629, 2.561, 9.786], [-4.552, 2.568, 9.868], [-4.645, -1.309, 10.012], [-1.569, -0.915, 10.339], [-3.031, 1.528, 10.395], [-1.594, 4.316, 10.426], [-6.081, 1.62, 10.49], [-6.454, -3.844, 10.743], [-4.275, 4.215, 10.794], [-4.687, -2.751, 11.91], [-1.922, 0.449, 12.353], [-2.573, 4.181, 12.605], [-5.748, 1.548, 12.806], [-4.266, -0.402, 12.971], [-1.971, 6.527, 13.097], [-0.875, 2.54, 13.311], [-4.889, 3.764, 13.511], [-2.678, -1.903, 14.322], [-3.3, 1.964, 14.408], [-5.703, -4.593, 14.412], [-6.488, -0.617, 14.434], [-2.65, 4.251, 15.384], [-4.949, -2.372, 15.428], [-1.827, 0.235, 15.444], [-5.622, 1.571, 15.46], [-2.626, -1.963, 16.887], [-5.703, -4.64, 16.94], [-3.357, 1.969, 16.941], [-6.471, -0.655, 16.949], [-2.626, 4.258, 17.916], [-5.701, 1.58, 17.954], [-1.833, 0.22, 18.023], [-4.909, -2.401, 17.974], [-4.928, 3.79, 18.935], [-1.846, 6.434, 19.02], [-4.166, -0.22, 19.016], [-1.076, 2.466, 18.971], [-2.632, -2.049, 20.003], [-5.668, -4.653, 19.983], [-3.416, 2.009, 19.924], [-6.48, -0.676, 20.012], [-2.641, 4.192, 21.073], [-5.698, 1.564, 21.058], [-1.854, 0.22, 20.948], [-4.924, -2.454, 21.082]]}}, {"contact_face": "(10-10)", "contact_strains_percent": [1.7, -3.4], "area_angstrom2": 65.6, "formula": "C64Ga26Pt22Si73", "electron_barrier_eV": 1.46, "hole_barrier_eV": 1.45, "interface_energy_J_per_m2": 1.55, "rough_electron_barrier_at_the_opposite_face_eV": 0.99, "k_mesh": [6, 2, 1], "largest_force_eV_per_angstrom": 0.1, "relaxation_settled": true, "thickest_mixed_layer_angstrom": 0.1, "contact_atoms": 48, "contact_atoms_over_3.6_angstrom_from_the_semiconductors": 30, "structure_from_the_learned_potential": {"lattice_angstrom": [[0.0, 5.329, 0.0], [-12.307, 0.0, 0.0], [1.549, 0.781, 34.897]], "species": ["Pt", "Pt", "Pt", "Ga", "Ga", "Ga", "Ga", "Ga", "Ga", "Pt", "Pt", "Pt", "Pt", "Si", "Si", "Si", "Si", "Si", "Si", "Si", "Si", "C", "C", "C", "C", "C", "C", "C", "C", "Si", "Si", "Si", "Si", "Si", "Si", "Si", "Si", "C", "C", "C", "C", "C", "C", "C", "C", "Si", "Si", "Si", "Si", "Si", "Si", "Si", "Si", "C", "C", "C", "C", "C", "C", "C", "C", "Si", "Si", "Si", "Si", "Si", "Si", "Si", "Si", "C", "C", "C", "C", "C", "C", "C", "C", "Si", "Si", "Si", "Si", "Si", "Si", "Si", "Si", "C", "C", "C", "C", "C", "C", "C", "C", "Si", "Si", "Si", "Si", "Si", "Si", "Si", "Si", "C", "C", "C", "C", "C", "C", "C", "C", "Si", "Si", "Si", "Si", "Si", "Si", "Si", "Si", "C", "C", "C", "C", "C", "C", "C", "C", "Si", "Si", "Si", "Si", "Si", "Si", "Si", "Si", "C", "C", "C", "C", "C", "C", "C", "C", "Si", "Si", "Si", "Si", "Si", "Si", "Si", "Si", "Pt", "Si", "Ga", "Ga", "Pt", "Pt", "Pt", "Ga", "Ga", "Ga", "Pt", "Pt", "Ga", "Ga", "Ga", "Ga", "Ga", "Ga", "Pt", "Pt", "Pt", "Pt", "Pt", "Pt", "Ga", "Ga", "Ga", "Ga", "Ga", "Ga", "Ga", "Ga", "Ga", "Pt", "Pt", "Pt"], "cartesian_positions_angstrom": [[-4.054, 4.382, -13.728], [-8.218, 4.407, -13.72], [-12.18, 4.262, -13.609], [-8.25, 1.91, -13.38], [-12.24, 1.746, -13.361], [-4.174, 1.932, -13.388], [-6.128, 4.915, -12.52], [-2.258, 5.274, -12.266], [-10.099, 4.808, -12.089], [-10.594, 2.344, -11.183], [-7.964, 0.609, -11.169], [-0.136, 0.247, -11.112], [-4.4, 0.718, -11.111], [-6.156, 1.915, -9.827], [-3.232, 2.282, -9.778], [-11.173, 4.132, -9.768], [-1.433, 4.058, -9.766], [-8.857, 2.187, -9.694], [-4.768, 4.171, -9.692], [-7.533, 4.156, -9.674], [-0.18, 2.016, -9.662], [-10.778, 4.414, -7.932], [-6.151, 1.77, -7.9], [-3.086, 1.819, -7.904], [-1.553, 4.429, -7.893], [-9.198, 1.792, -7.873], [-4.645, 4.442, -7.832], [-0.01, 1.764, -7.821], [-7.657, 4.431, -7.817], [-9.223, 5.324, -7.303], [-3.089, 0.019, -7.302], [-0.012, 5.314, -7.252], [-6.15, 0.014, -7.218], [-10.756, 2.649, -7.234], [-4.625, 2.668, -7.219], [-1.559, 2.667, -7.202], [-7.665, 2.661, -7.187], [-9.238, -0.003, -5.384], [-10.764, 2.662, -5.349], [-6.155, 5.34, -5.332], [-7.685, 2.659, -5.319], [-3.076, 5.338, -5.381], [-4.621, 2.662, -5.335], [-0.0, -0.009, -5.358], [-1.545, 2.665, -5.329], [-10.767, 4.439, -4.722], [0.0, 1.773, -4.718], [-7.695, 4.446, -4.719], [-9.229, 1.768, -4.718], [-4.612, 4.447, -4.722], [-6.15, 1.776, -4.699], [-1.545, 4.445, -4.72], [-3.082, 1.773, -4.714], [-10.768, 4.441, -2.831], [0.0, 1.776, -2.831], [-7.692, 4.441, -2.831], [-9.23, 1.776, -2.831], [-4.615, 4.441, -2.831], [-6.153, 1.776, -2.831], [-1.538, 4.441, -2.831], [-3.077, 1.776, -2.831], [0.0, 3.553, -2.204], [-1.538, 0.888, -2.204], [-9.23, 3.553, -2.204], [-10.768, 0.888, -2.204], [-6.153, 3.553, -2.204], [-7.692, 0.888, -2.204], [-3.077, 3.553, -2.204], [-4.615, 0.888, -2.204], [0.0, 3.553, -0.317], [-1.538, 0.888, -0.317], [-9.23, 3.553, -0.317], [-10.768, 0.888, -0.317], [-6.153, 3.553, -0.317], [-7.692, 0.888, -0.317], [-3.077, 3.553, -0.317], [-4.615, 0.888, -0.317], [-9.23, 0.0, 0.314], [-10.768, 2.664, 0.314], [-6.153, 5.329, 0.314], [-7.692, 2.664, 0.314], [-3.077, 5.329, 0.314], [-4.615, 2.664, 0.314], [0.0, 0.0, 0.314], [-1.538, 2.664, 0.314], [-9.23, 0.0, 2.206], [-10.768, 2.664, 2.206], [-6.153, 5.329, 2.206], [-7.692, 2.664, 2.206], [-3.077, 5.329, 2.206], [-4.615, 2.664, 2.206], [0.0, 0.0, 2.206], [-1.538, 2.664, 2.206], [0.0, 3.553, 2.831], [-1.538, 0.888, 2.831], [-9.23, 3.553, 2.831], [-10.768, 0.888, 2.831], [-6.153, 3.553, 2.831], [-7.692, 0.888, 2.831], [-3.077, 3.553, 2.831], [-4.615, 0.888, 2.831], [0.002, 3.552, 4.723], [-1.531, 0.888, 4.721], [-9.231, 3.551, 4.724], [-10.768, 0.886, 4.73], [-6.155, 3.556, 4.717], [-7.699, 0.888, 4.722], [-3.075, 3.555, 4.717], [-4.615, 0.894, 4.709], [-10.768, 4.435, 5.358], [0.005, 1.78, 5.362], [-7.694, 4.439, 5.352], [-9.234, 1.779, 5.364], [-4.615, 4.45, 5.334], [-6.159, 1.776, 5.333], [-1.536, 4.439, 5.351], [-3.072, 1.775, 5.332], [-3.074, 1.771, 7.209], [-6.156, 1.774, 7.211], [-4.614, 4.456, 7.218], [-1.536, 4.438, 7.242], [-10.769, 4.433, 7.25], [-7.696, 4.437, 7.245], [-12.302, 1.785, 7.262], [-9.235, 1.786, 7.266], [-4.614, 2.668, 7.798], [-6.159, 5.336, 7.855], [-3.07, 5.335, 7.86], [-12.3, 5.332, 7.871], [-9.24, 5.332, 7.874], [-1.555, 2.655, 7.875], [-7.676, 2.655, 7.883], [-10.77, 2.672, 7.935], [-4.615, 2.677, 9.642], [-12.299, 0.011, 9.747], [-9.247, 0.008, 9.75], [-6.162, 5.331, 9.763], [-3.064, 5.326, 9.774], [-1.592, 2.636, 9.776], [-7.641, 2.637, 9.79], [-10.771, 2.68, 9.89], [-4.616, 4.424, 10.321], [-7.711, 4.433, 10.353], [-1.511, 4.42, 10.366], [-3.178, 1.763, 10.433], [-6.048, 1.762, 10.435], [-0.048, 1.77, 10.458], [-10.779, 4.499, 10.49], [-9.187, 1.765, 10.476], [-4.608, 1.56, 12.53], [-0.811, 4.047, 12.582], [-8.491, 4.095, 12.611], [-4.6, 4.187, 12.704], [-0.558, 1.632, 12.791], [-8.736, 1.506, 12.814], [-10.908, 4.916, 12.904], [-10.753, 2.566, 13.755], [-6.622, 2.533, 13.834], [-2.658, 2.567, 13.881], [-2.488, 5.121, 13.966], [-6.608, 5.115, 14.01], [-4.561, 0.772, 15.096], [-0.276, 0.506, 15.051], [-8.781, 0.603, 15.117], [-10.74, 4.124, 16.183], [-2.483, 4.102, 16.325], [-6.623, 4.086, 16.319], [-10.73, 1.655, 16.386], [-2.475, 1.602, 16.363], [-6.614, 1.609, 16.398], [-0.431, 5.143, 17.546], [-4.561, 5.116, 17.548], [-8.716, 5.116, 17.502], [-0.451, 2.637, 17.68], [-4.539, 2.621, 17.579], [-8.682, 2.611, 17.643], [-2.488, 0.744, 18.803], [-6.646, 0.712, 18.794], [-10.723, 0.671, 18.89], [-0.405, 4.097, 20.098], [-4.62, 4.113, 19.97], [-8.694, 4.096, 19.965], [-0.461, 1.603, 20.115], [-4.562, 1.639, 19.957], [-8.668, 1.611, 20.058]]}, "structure_relaxed_in_r2scan": {"lattice_angstrom": [[0.0, 5.329, 0.0], [-12.307, 0.0, 0.0], [1.549, 0.848, 34.848]], "species": ["Pt", "Pt", "Pt", "Ga", "Ga", "Ga", "Ga", "Ga", "Ga", "Pt", "Pt", "Pt", "Pt", "Si", "Si", "Si", "Si", "Si", "Si", "Si", "Si", "C", "C", "C", "C", "C", "C", "C", "C", "Si", "Si", "Si", "Si", "Si", "Si", "Si", "Si", "C", "C", "C", "C", "C", "C", "C", "C", "Si", "Si", "Si", "Si", "Si", "Si", "Si", "Si", "C", "C", "C", "C", "C", "C", "C", "C", "Si", "Si", "Si", "Si", "Si", "Si", "Si", "Si", "C", "C", "C", "C", "C", "C", "C", "C", "Si", "Si", "Si", "Si", "Si", "Si", "Si", "Si", "C", "C", "C", "C", "C", "C", "C", "C", "Si", "Si", "Si", "Si", "Si", "Si", "Si", "Si", "C", "C", "C", "C", "C", "C", "C", "C", "Si", "Si", "Si", "Si", "Si", "Si", "Si", "Si", "C", "C", "C", "C", "C", "C", "C", "C", "Si", "Si", "Si", "Si", "Si", "Si", "Si", "Si", "C", "C", "C", "C", "C", "C", "C", "C", "Si", "Si", "Si", "Si", "Si", "Si", "Si", "Si", "Pt", "Si", "Ga", "Ga", "Pt", "Pt", "Pt", "Ga", "Ga", "Ga", "Pt", "Pt", "Ga", "Ga", "Ga", "Ga", "Ga", "Ga", "Pt", "Pt", "Pt", "Pt", "Pt", "Pt", "Ga", "Ga", "Ga", "Ga", "Ga", "Ga", "Ga", "Ga", "Ga", "Pt", "Pt", "Pt"], "cartesian_positions_angstrom": [[-4.059, 4.323, -13.683], [-8.204, 4.325, -13.669], [-12.179, 4.202, -13.608], [-8.246, 1.831, -13.444], [-12.229, 1.714, -13.374], [-4.147, 1.861, -13.453], [-6.127, 4.863, -12.469], [-2.279, 5.286, -12.243], [-10.124, 4.813, -12.117], [-10.581, 2.362, -11.155], [-7.985, 0.58, -11.166], [-0.158, 0.252, -11.129], [-4.404, 0.726, -11.113], [-6.158, 1.898, -9.833], [-3.26, 2.288, -9.781], [-11.162, 4.172, -9.774], [-1.428, 4.051, -9.756], [-8.839, 2.157, -9.7], [-4.763, 4.198, -9.681], [-7.527, 4.156, -9.662], [-0.154, 2.018, -9.674], [-10.783, 4.425, -7.937], [-6.152, 1.783, -7.895], [-3.086, 1.827, -7.902], [-1.554, 4.437, -7.892], [-9.192, 1.801, -7.875], [-4.647, 4.451, -7.821], [-0.004, 1.777, -7.829], [-7.657, 4.436, -7.809], [-9.22, 5.332, -7.306], [-3.09, 0.027, -7.302], [-0.014, 5.326, -7.256], [-6.151, 0.027, -7.212], [-10.754, 2.659, -7.238], [-4.622, 2.677, -7.213], [-1.556, 2.676, -7.203], [-7.667, 2.668, -7.18], [-9.239, 0.0, -5.382], [-10.763, 2.667, -5.348], [-6.155, 5.345, -5.326], [-7.683, 2.662, -5.312], [-3.075, 5.34, -5.377], [-4.621, 2.664, -5.329], [-0.0, -0.005, -5.358], [-1.543, 2.667, -5.328], [-10.767, 4.443, -4.724], [0.001, 1.775, -4.72], [-7.696, 4.45, -4.72], [-9.23, 1.771, -4.719], [-4.613, 4.45, -4.722], [-6.15, 1.778, -4.697], [-1.544, 4.448, -4.722], [-3.081, 1.774, -4.715], [-10.768, 4.441, -2.831], [0.0, 1.776, -2.831], [-7.692, 4.441, -2.831], [-9.23, 1.776, -2.831], [-4.615, 4.441, -2.831], [-6.153, 1.776, -2.831], [-1.538, 4.441, -2.831], [-3.077, 1.776, -2.831], [0.0, 3.553, -2.204], [-1.538, 0.888, -2.204], [-9.23, 3.553, -2.204], [-10.768, 0.888, -2.204], [-6.153, 3.553, -2.204], [-7.692, 0.888, -2.204], [-3.077, 3.553, -2.204], [-4.615, 0.888, -2.204], [0.0, 3.553, -0.317], [-1.538, 0.888, -0.317], [-9.23, 3.553, -0.317], [-10.768, 0.888, -0.317], [-6.153, 3.553, -0.317], [-7.692, 0.888, -0.317], [-3.077, 3.553, -0.317], [-4.615, 0.888, -0.317], [-9.23, 0.0, 0.314], [-10.768, 2.664, 0.314], [-6.153, 5.329, 0.314], [-7.692, 2.664, 0.314], [-3.077, 5.329, 0.314], [-4.615, 2.664, 0.314], [0.0, 0.0, 0.314], [-1.538, 2.664, 0.314], [-9.23, 0.0, 2.206], [-10.768, 2.664, 2.206], [-6.153, 5.329, 2.206], [-7.692, 2.664, 2.206], [-3.077, 5.329, 2.206], [-4.615, 2.664, 2.206], [0.0, 0.0, 2.206], [-1.538, 2.664, 2.206], [0.0, 3.553, 2.831], [-1.538, 0.888, 2.831], [-9.23, 3.553, 2.831], [-10.768, 0.888, 2.831], [-6.153, 3.553, 2.831], [-7.692, 0.888, 2.831], [-3.077, 3.553, 2.831], [-4.615, 0.888, 2.831], [0.002, 3.551, 4.719], [-1.531, 0.887, 4.719], [-9.232, 3.552, 4.72], [-10.768, 0.886, 4.729], [-6.155, 3.555, 4.715], [-7.698, 0.887, 4.72], [-3.076, 3.554, 4.715], [-4.616, 0.893, 4.705], [-10.769, 4.435, 5.358], [0.005, 1.78, 5.362], [-7.695, 4.438, 5.352], [-9.234, 1.781, 5.363], [-4.615, 4.45, 5.334], [-6.158, 1.775, 5.334], [-1.536, 4.438, 5.35], [-3.072, 1.773, 5.333], [-3.075, 1.768, 7.209], [-6.155, 1.77, 7.21], [-4.614, 4.456, 7.215], [-1.535, 4.432, 7.239], [-10.771, 4.433, 7.248], [-7.696, 4.435, 7.243], [-12.302, 1.784, 7.261], [-9.234, 1.785, 7.263], [-4.614, 2.668, 7.8], [-6.16, 5.331, 7.861], [-3.068, 5.328, 7.861], [-12.303, 5.331, 7.873], [-9.24, 5.331, 7.874], [-1.556, 2.649, 7.878], [-7.673, 2.652, 7.882], [-10.768, 2.672, 7.934], [-4.613, 2.677, 9.642], [-12.301, 0.004, 9.752], [-9.245, 0.007, 9.751], [-6.157, 5.322, 9.774], [-3.064, 5.317, 9.775], [-1.588, 2.629, 9.786], [-7.639, 2.634, 9.793], [-10.77, 2.68, 9.888], [-4.61, 4.416, 10.329], [-7.711, 4.43, 10.357], [-1.514, 4.414, 10.367], [-3.182, 1.758, 10.423], [-6.043, 1.76, 10.427], [-0.035, 1.762, 10.452], [-10.775, 4.499, 10.493], [-9.196, 1.768, 10.464], [-4.598, 1.577, 12.537], [-0.83, 4.1, 12.603], [-8.503, 4.1, 12.615], [-4.586, 4.221, 12.74], [-0.562, 1.674, 12.798], [-8.714, 1.527, 12.796], [-10.913, 4.918, 12.931], [-10.74, 2.559, 13.786], [-6.618, 2.563, 13.83], [-2.648, 2.592, 13.893], [-2.479, 5.174, 13.98], [-6.612, 5.162, 13.984], [-4.571, 0.763, 15.112], [-0.234, 0.412, 15.023], [-8.828, 0.505, 15.072], [-10.738, 4.118, 16.228], [-2.494, 4.113, 16.322], [-6.628, 4.099, 16.288], [-10.728, 1.656, 16.337], [-2.476, 1.615, 16.351], [-6.622, 1.618, 16.391], [-0.45, 5.129, 17.53], [-4.572, 5.105, 17.52], [-8.705, 5.098, 17.475], [-0.455, 2.609, 17.656], [-4.55, 2.604, 17.563], [-8.68, 2.584, 17.624], [-2.485, 0.722, 18.796], [-6.658, 0.683, 18.791], [-10.728, 0.658, 18.844], [-0.418, 4.11, 20.055], [-4.606, 4.126, 19.94], [-8.67, 4.111, 19.924], [-0.441, 1.612, 20.11], [-4.566, 1.641, 19.942], [-8.692, 1.619, 20.037]]}}], "notes_on_the_results": {"notes": ["the search could add or remove atoms at the chemical potentials given, as if from a reservoir, and the interface energy includes what that gained; had the two crystals been their only source, with pure elements left over, the same cells would give 2.39 J/m², or less if those elements reacted in turn"]}, "run_times": ["structure search with the learned potential PET-MAD, 2 runs (185 atoms): 943 to 1,198 s each on 16 vCPUs (AMD EPYC).", "r²SCAN relaxation in our DFT code, 2 runs (185 atoms): 206 to 292 s each on 16 vCPUs (Intel Xeon).", "r²SCAN single point in our DFT code (185 atoms): 622 s on 16 vCPUs (AMD EPYC).", "r²SCAN single point in our DFT code (185 atoms): 190 s on 16 vCPUs (Intel Xeon)."]}